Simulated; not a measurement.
{"formula": "TaCuAl", "space_group": "Amm2", "property": "Bader charges", "method": {"name": "r²SCAN, with Bader's analysis of an all-electron density by linearised augmented plane waves (LAPW), on the structure that was relaxed by PAW", "program": "The DFT code, after a first analysis in the DFT code", "known_error": "LAPW is used since a first analysis by PAW showed a very flat density between the atoms. There a small change of the density can create, remove or multiply the electrons outside the atoms, and the DFT code warns that even a small error or strain can change an atom's charge by over 1 e. We give no figure for LAPW's own error, and these values are for one functional, one volume and one k-mesh, and for its default basis. A larger basis can still change or remove a faint maximum."}, "notes": ["Sites are numbered by element in the order of the structure's list, and are given only where an element's atoms differ by 0.05 e or more.", "A Bader charge is not an oxidation state: in a salt it's usually smaller, and in an alloy it also counts how the atoms share the space.", "Our own script averages the atoms' charges, and gives any maximum of the density on a bond between two like atoms of a non-metal or metalloid to those atoms.", "Electrons between the atoms, as in an electride, count as an atom's unless the density has a maximum there.", "The values leave out spin–orbit coupling."], "structure": {"cell": {"a": 8.024, "b": 5.034, "c": 8.527}, "sites": [["Ta", "4c", 0.1828, 0, 0], ["Ta", "4c", 0.3114, 0, 0.3272], ["Cu", "2a", 0, 0, 0.4923], ["Cu", "2b", 0.5, 0, 0.8244], ["Cu", "4d", 0, 0.2394, 0.2521], ["Al", "4c", 0.2371, 0, 0.668], ["Al", "4e", 0.5, 0.2419, 0.0695]], "relaxed_in": "r²SCAN", "starting_structure": "a calculated one from the Materials Project"}, "values": {"mean_charges_e": {"Ta": 0.48, "Cu": -1.23, "Al": 0.84}, "charges_of_unlike_sites_e": {"Ta1": 0.54, "Ta2": 0.42, "Cu1": -0.89, "Cu2": -2.07, "Cu3": -0.97, "Al1": 1.19, "Al2": 0.49}, "mean_basin_volumes_Å3": {"Ta": 17.2, "Cu": 15.6, "Al": 9.9}, "electrons_outside_the_atoms_per_formula_unit": 0.1}, "ground_state": {"method": "r²SCAN", "program": "dft", "energy_above_hull_meV_per_atom": 36, "magnetic_order": "none"}, "notes_on_the_results": {"notes": ["The density has maxima away from the nuclei, whose 0.10 electrons per formula unit belong to no atom.", "The cell's one such maximum is faint: on the way to a nearby nucleus the density falls by only 0.58%. The charges of a formula unit's atoms add up to the electrons outside the atoms, and so depend on it too.", "All the electrons outside the atoms lie on bonds between two Al atoms. It's only by convention that they count as no atom's, since our script would give such a maximum between two Si atoms to those atoms.", "Without the faint maxima, the charge of one of Al's sites would be about 0.19 e lower, by a rough estimate that shares each maximum equally among its nearest atoms.", "No other run in this record confirms LAPW's figures.", "The remaining notes are on the crystal's structure and ground state.", "The crystal lies 36 meV per atom above another structure of this formula, one from our own calculations in space group Cmcm."]}, "run_times": {"this_property": ["r²SCAN single point with Bader charges (12 atoms, 480 k-points): 85 s on 4 vCPUs (AMD EPYC).", "r²SCAN all-electron LAPW single point with Bader charges (12 atoms, 480 k-points): 19 min on 4 vCPUs (Intel Xeon).", "Together these used 82 vCPU-minutes."]}}